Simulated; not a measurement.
{"formula": "CaAu2Zn2In", "space_group": "P-3m1", "property": "plasma frequency and Fermi velocity", "method": {"name": "r²SCAN", "program": "The DFT code and BoltzTraP2 26.3.1", "known_error": "In our tests on 28 metals, its plasma frequencies missed the measured ones by 13% in the median and were mostly too high, most of all in the magnets Fe and FeSn, at 1.7 and 2.6 times the measured."}, "notes": ["BoltzTraP2 interpolated the bands from 572 irreducible k-points. The sums over the Fermi surface are at 300 K, without spin–orbit coupling. The plasma frequency is Drude's, unscreened. All electrons are taken to have one mean free path λ, which isn't calculated. Correlations that make electrons heavier are left out."], "values": {"plasma_frequency_eV": 6.77, "rms_fermi_velocity_1e5_m_per_s": 10.8, "resistivity_times_mean_free_path_1e-16_ohm_m2": 12.0, "lowest_plasma_frequency_eV": 5.09, "highest_plasma_frequency_eV": 7.47, "resistivity_times_mean_free_path_along_best_axis_1e-16_ohm_m2": 10.3, "resistivity_times_mean_free_path_along_worst_axis_1e-16_ohm_m2": 17.7}, "structure": {"cell": {"a": 4.48, "c": 6.912}, "sites": [["Ca", "1a", 0, 0, 0], ["Au", "2d", "1/3", "2/3", 0.2807], ["Zn", "2d", "1/3", "2/3", 0.7209], ["In", "1b", 0, 0, 0.5]], "relaxed_in": "r²SCAN", "starting_structure": "a calculated one from the Alexandria database"}, "ground_state": {"method": "r²SCAN", "program": "dft", "energy_above_hull_meV_per_atom": 42, "magnetic_order": "none"}, "notes_on_the_results": {"notes": ["The plasma frequency is 7.47 eV in the ab plane and 5.09 along c, with a root mean square of 6.77. On their own k-mesh, these sums have 0.30 states per eV and atom at the Fermi level.", "The resistivity times λ is 10.3 × 10⁻¹⁶ Ω m² in the ab plane and 17.7 along c, with a harmonic mean of 12.0."]}, "run_times": {"this_property": ["r²SCAN single point with band energies, 2 runs (6 atoms, 450 k-points): 13 s (bands at 82 k-points) and 21 s (bands at 238 k-points) on 4 vCPUs (AMD EPYC).", "r²SCAN single point with band energies, 3 runs (6 atoms, 450 k-points): from 6 s (bands at 572 k-points) to 13 s (bands at 320 k-points) on 16 vCPUs (AMD EPYC), summing to 29 s.", "BoltzTraP2, band interpolation and Boltzmann transport, 3 runs (6 atoms, 5 bands): from 10 s (238 irreducible k-points) to 13 s (572 irreducible k-points) on 4 vCPUs (Intel Xeon), summing to 35 s.", "Together these used 12 vCPU-minutes."]}}